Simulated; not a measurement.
{"title": "A matched pair for the selective deposition of Al₂O₃: AlCl₃, with SiMe₃(NMe₂) as the inhibitor, on Cu(111) and on SiO₂", "precursor": "AlCl₃ [aluminium trichloride]", "inhibitor": "SiMe₃(NMe₂) [(dimethylamino)trimethylsilane]", "co-reactant": "H₂O [water]", "series": ["Selective deposition: AlCl₃ [aluminium trichloride], after SiMe₃(NMe₂) [(dimethylamino)trimethylsilane], on two surfaces. The first is each member in turn, and the second is amorphous SiO₂ with 4.1 OH per nm²", "Selective deposition: each precursor, after SiMe₃(NMe₂) [(dimethylamino)trimethylsilane], on two surfaces. The first is bare Cu(111), and the second is amorphous SiO₂ with 4.1 OH per nm²"], "method": "Plane-wave PAW DFT, on periodic slabs. Learned potentials quenched any glass and proposed the poses and paths, and r²SCAN+rVV10 refined the lowest, so it gives the structures, bond lengths and charges. The other functionals' energies are single points on those structures, with hybrids only where the slab has a gap. A lower pose or path may exist, and only a few sorts of first reaction were searched. On a layer those were up to three sorts at what is left of the surface, and one attack on the inhibitor.", "known_errors": "Such calculations failed our test of whether they predict a measured selectivity. A kinetic rule, which we fixed beforehand, turned their energies into a call of growth on one surface, on the other, or with no selectivity. It was right for 22 of 50 published cases (44%), where always saying “no selectivity” is right for 25. Of the 25 selective cases it got 6 and had 3 backwards, and it called 9 of the other 25 selective. Where all the functionals agreed it was right for 19 of 38. On 24 further cases it got 11, as does that same guess. This tests the slabs, the energies and that rule together, and says nothing of any one energy's accuracy. The simpler comparisons of rates that are given here weren't tested themselves, and neither they nor the methods' agreement should be read as a forecast of whether or where a film grows. Each surface is one small, ideal patch, which is taken to stay as it is. A rate is that of the most reactive site that was found, however scarce, so a face with few such sites can seem as reactive as one with many. Steps, grain boundaries, dirt, later reactions, the precursor's decomposition in the gas and the growth of nuclei are left out, so a ratio of first steps' rates isn't a film's selectivity. This method's transition states missed our check against measurements: r²SCAN+rVV10 put 18 of 19, mostly of small molecules on silicon and metals, lower against the gas than experiments do, and was off by 0.38 eV on average (76% of their mean size, or 3.7 decades in a rate at 250 °C), and rev-vdW-DF2 by 0.30 eV (59%). A second check judged r²SCAN+rVV10's mean errors by pass marks that we fixed beforehand. Its measurements are mostly of small molecules, and its desorptions mostly of weakly bound ones, near 200 K. The 55 free-energy barriers to desorption from metals were 22% off, mostly too high, which passes, but is no better than guessing one value for all (rev-vdW-DF2 was 30% off, mostly too low, and misses). Without Au and Ag r²SCAN+rVV10's error is 32%, which would miss. The 31 on bare oxides and graphite were 18% off, which passes (rev-vdW-DF2 was 29% off, and misses). The 20 prefactors of desorption were 1.5 decades off, mostly too high, which only just passes, but is no better than guessing one value for all. The 16 free-energy barriers to a first reaction on metals were 26% off, mostly too low, which misses (rev-vdW-DF2 was 26% off, mostly too low, and misses). The 14 free-energy barriers to a layer's decomposition on metals were 51% off, mostly too high, which misses, and is no better than guessing one value for all (rev-vdW-DF2 was 50% off, and misses). The worst was four times too high, in a perfect layer that left its fragments no free site, and 3 more layers gave no value. The 10 chances that a precursor reacts at a collision were 4.2 decades off, too high in 8, which misses, and is no better than guessing one value for all (rev-vdW-DF2 was 4.0 decades off, too high in 8, and misses). About half of those references are our estimates from the dose that saturates a face, whereas the calculation is for its best site. The 12 chances that H₂ or CH₄ reacts at a collision with a metal were 1.6 decades off, too high in 12, which passes (rev-vdW-DF2 was 1.0 decades off, too high in 10, and passes). The 43 full layers' densities were 27% off, which misses. On metals the outcome was right for 42 of 43 molecules that react on heating, and 18 of 27 that leave whole, which misses. Another 5 of its slowest cases hadn't ended. No rate was checked for a precursor of Mo, Ru or Hf, on a native oxide, or for any precursor on a layer. The SiO₂ slab isn't in its lowest form. The values here count from the slab as it was prepared, unless they say otherwise.", "definitions": "Energies are electronic ones, in eV, with no zero-point term. A binding energy, a top and a reaction energy count from the surface and the molecule apart, and are negative where they lie lower. A reaction's top is its highest saddle, or what stands in for one, and its products may lie higher still. Its barrier is that top above the whole molecule's bound state, as it's given. No barrier was searched between that state and the gas or a path's start, so the desorption barrier is taken as the binding's size. A reaction's values are those of the site where its path was followed, and its product may lie lower at another. A table of the fastest reaction's rates takes each method's own fastest at each temperature. But on a layer each reaction's way in from the gas was followed too, and gives the top where it's the harder step. A layer's loss counts from the intact layer, with any co-reactant apart. It's that of one of the better-held molecules, so a weaker one may go sooner, and the last ones later. A method that has no value for it is given r²SCAN+rVV10's in the fates. Those and the uptakes are a freshly dosed layer's, before any co-reactant. A star marks what is bound to the surface, and ·H a molecule or ligand that has taken up a hydrogen.", "rates": {"about": "Rates are by transition-state theory, from each named method's energies on r²SCAN+rVV10's structures, with a value for each temperature. The spread is the range of the methods' logarithms. rev-vdW-DF2 and optB88-vdW are close kin, so their agreement shows little. Gases are ideal, with their translation, rigid rotation, symmetry number and spin. Calculated vibrations are r²SCAN+rVV10's harmonic ones, of the whole molecule and of the surface's light atoms that it engages. A small imaginary one counts as real, and any under 50 cm⁻¹ is raised to that. Vibrations from the clean face are r²SCAN+rVV10's harmonic ones for the same sort of state without the inhibitor, so they leave out any entropy that crowding takes. Estimated vibrations come from a rule of ours, which turns a gas's rigid motions into soft vibrations and is fitted to calculated ones, so their prefactors are only typical ones. On 919 calculated states, most of them outside that fit, it misses the free energy's thermal part by 12% on average (about 13-fold in a rate at 280 °C), and by far more with bulky ligands, so it's shifted to match a like calculated state where there is one. Every site is taken to cover 0.2 nm², to match the calculated one, to ignore its neighbours and to trap each molecule that strikes it while it's empty. Desorption follows from that by detailed balance. “At once” marks a constant over kT/h, about 10¹³ s⁻¹, where this theory fails and no spread is given. A reaction's rate is how fast an unreacted site is converted for good, if that were its only reaction. A product can fall back until its by-product leaves, or until a further step uses it up, which is assumed to take a second. Only the time that a site spends unreacted is counted, so a rate can exceed that step's. A layer's group that leaves as a molecule counts as lost only once it's in the gas. An H atom that splits off an arriving molecule on a metal is assumed not to return. The rate includes the wait for a molecule, so it can't exceed the collisions, and methods that all reach that limit may still differ on the barrier. Tunnelling, other conformers and a weakly bound molecule's free gliding are left out, so the spread isn't the whole error. These are single steps on an ideal face, and not rates of growth.", "celsius": [150, 250, 350], "pressures_Pa": {"precursor": 10, "inhibitor": 100, "co-reactant": 100}}, "surfaces": {"Cu(111)": {"is": "bare Cu(111)", "work_function_eV": {"r²SCAN+rVV10": 4.93}}, "SiO₂": {"is": "amorphous SiO₂ with 4.1 OH per nm²", "note": "This is one patch of 1.5 nm² of one glass, whose sites differ from each other and from other patches'. It has strained small rings, and hollows about 5 Å deep.", "its_form_here": "These are the values of another form of the surface, 0.02 eV below the prepared one in r²SCAN+rVV10, to which it relaxed once a molecule was taken off.", "slab's_band_edges_from_the_vacuum_eV": {"r²SCAN+rVV10": {"highest_filled": -7.92, "lowest_empty": -1.73}, "HSE06-D3(BJ)": {"highest_filled": -8.86, "lowest_empty": -1.54}}}}, "precursor_on_the_clean_surfaces": {"Cu(111)": {"cell": "0.88 nm², 64 atoms before the gas, 4×4 k-points and 510 eV", "whole_molecule": {"held_by": "3 bonds between its Al and the face's Cu and 2 bonds between its Cl and the face's Cu", "shortest_distances_Å": {"its Al to the face's Cu": 2.48, "its Cl to the face's Cu": 2.54}, "its_most_stretched_bond": "Al–Cl, by 6%", "bader_charge_of_the_bound_molecule_e": -0.02, "binding_energy_eV": {"r²SCAN+rVV10": -1.62, "rev-vdW-DF2": -1.23, "optB88-vdW": -1.27, "spread": "0.39 eV (24%)"}, "vibrations": "calculated", "desorption": {"log10_prefactor_per_second_at_250_C": 15.9, "log10_rate_constant_per_second": {"r²SCAN+rVV10": [-2.1, 1.3, 3.7], "rev-vdW-DF2": [2.4, 5.0, 6.8], "optB88-vdW": [2.0, 4.7, 6.5], "spread": [4.5, 3.7, 3.1]}}}, "fastest_reaction_by_r²SCAN+rVV10_at_250_C": {"equation": "AlCl₃ → AlCl₂* + Cl*", "doubts": ["Some of these results are doubtful; see the notes after them."], "sort": "scission of its Al–Cl bond", "lengths_at_its_top_Å": {"Al–Cl, parting": 3.51}, "bader_charge_of_the_gas's_atoms_at_its_end_e": -0.06, "barrier_eV": {"r²SCAN+rVV10": 0.18, "rev-vdW-DF2": 0.21, "optB88-vdW": 0.24, "spread": "0.06 eV (33%)"}, "top_eV": {"r²SCAN+rVV10": -1.44, "rev-vdW-DF2": -1.02, "optB88-vdW": -1.03, "spread": "0.42 eV (29%)"}, "reaction_energy_eV": {"r²SCAN+rVV10": -1.57, "rev-vdW-DF2": -1.11, "optB88-vdW": -1.1, "spread": "0.47 eV (30%)"}, "vibrations": "calculated", "log10_prefactor_per_second_at_250_C": 12.5, "notes_on_the_results": {"doubts": ["By r²SCAN+rVV10 at 250 °C its product mostly falls back, so its rate rests on the assumed further step, and would be higher if that is quicker, as when its parts move apart on the metal or one of them desorbs."]}}, "log10_rate_of_the_fastest_reaction_per_site_per_second": {"r²SCAN+rVV10": [-0.4, -0.3, -0.3], "rev-vdW-DF2": [-1.2, -1.8, -3.3], "optB88-vdW": [-1.8, -2.0, -3.4], "spread": [1.4, 1.7, 3.1]}}, "SiO₂": {"cell": "1.45 nm², 101 atoms before the gas, 1×1 k-points and 540 eV", "whole_molecule": {"held_by": "1 bond between its Al and the face's O and 1 hydrogen bond between its Cl and the face's H", "shortest_distances_Å": {"its Al to the face's O": 1.85, "its Cl to the face's H": 2.28}, "its_most_stretched_bond": "Al–Cl, by 4%", "bader_charge_of_the_bound_molecule_e": 0.02, "binding_energy_eV": {"r²SCAN+rVV10": -1.88, "rev-vdW-DF2": -1.67, "optB88-vdW": -1.81, "HSE06-D3(BJ)": -1.91, "ωB97M-V": -1.79, "spread": "0.24 eV (13%)"}, "vibrations": "calculated", "desorption": {"log10_prefactor_per_second_at_250_C": 17.2, "log10_rate_constant_per_second": {"r²SCAN+rVV10": [-4.3, -0.2, 2.6], "rev-vdW-DF2": [-1.8, 1.8, 4.3], "optB88-vdW": [-3.5, 0.5, 3.1], "HSE06-D3(BJ)": [-4.7, -0.5, 2.3], "ωB97M-V": [-3.3, 0.7, 3.3], "spread": [2.9, 2.3, 2.0]}}}, "fastest_reaction_by_r²SCAN+rVV10_at_250_C": {"equation": "O–H* + AlCl₃ → O–AlCl₂* + HCl", "sort": "exchange of its Cl with the face's O–H", "lengths_at_its_top_Å": {"O–H, parting": 1.37, "H–Cl, forming": 1.43, "Al–O, forming": 1.78}, "barrier_eV": {"r²SCAN+rVV10": 0.68, "rev-vdW-DF2": 0.69, "optB88-vdW": 0.73, "HSE06-D3(BJ)": 0.77, "ωB97M-V": 0.75, "spread": "0.09 eV (13%)"}, "top_eV": {"r²SCAN+rVV10": -1.2, "rev-vdW-DF2": -0.98, "optB88-vdW": -1.09, "HSE06-D3(BJ)": -1.14, "ωB97M-V": -1.04, "spread": "0.22 eV (18%)"}, "reaction_energy_with_the_by_product_in_the_gas_eV": {"r²SCAN+rVV10": -0.86, "rev-vdW-DF2": -0.7, "optB88-vdW": -0.81, "HSE06-D3(BJ)": -0.85, "ωB97M-V": -0.87, "spread": "0.17 eV (20%)"}, "the_same_with_the_product_settled_to_a_lower_form_which_the_rates_do_not_use_eV": {"r²SCAN+rVV10": -1.38, "rev-vdW-DF2": -1.22, "optB88-vdW": -1.32, "HSE06-D3(BJ)": -1.36, "ωB97M-V": -1.35, "spread": "0.16 eV (12%)"}, "desorption_barrier_of_the_by_product_eV": {"r²SCAN+rVV10": 0.35, "rev-vdW-DF2": 0.29, "optB88-vdW": 0.31, "HSE06-D3(BJ)": 0.31, "ωB97M-V": 0.27, "spread": "0.08 eV (23%)"}, "vibrations": "calculated", "log10_prefactor_per_second_at_250_C": 11.8}, "log10_rate_of_the_fastest_reaction_per_site_per_second": {"r²SCAN+rVV10": [4.1, 4.3, 4.3], "rev-vdW-DF2": [4.2, 4.3, 4.3], "optB88-vdW": [4.0, 4.3, 4.3], "HSE06-D3(BJ)": [3.6, 4.3, 4.3], "ωB97M-V": [3.9, 4.3, 4.3], "spread": [0.6, 0.0, 0.0]}}}, "inhibitor_on_the_clean_surfaces": {"Cu(111)": {"cell": "0.88 nm², 64 atoms before the gas, 4×4 k-points and 510 eV", "whole_molecule": {"held_by": "no bond or hydrogen bond, going by distances", "shortest_distances_Å": {"its N to the face's Cu": 2.36}, "its_most_stretched_bond": "Si–N, by 4%", "bader_charge_of_the_bound_molecule_e": 0.0, "binding_energy_eV": {"r²SCAN+rVV10": -0.93, "rev-vdW-DF2": -0.66, "optB88-vdW": -0.81, "spread": "0.27 eV (29%)"}, "vibrations": "calculated", "desorption": {"log10_prefactor_per_second_at_250_C": 18.0, "log10_rate_constant_per_second": {"r²SCAN+rVV10": [7.8, 9.7, 11.0], "rev-vdW-DF2": [11.0, 12.4, "at once"], "optB88-vdW": [9.2, 10.9, 12.0], "spread": [3.2, 2.7, null]}}}, "fastest_reaction_by_r²SCAN+rVV10_at_250_C": {"equation": "SiMe₃(NMe₂) → C₅H₁₄NSi* + H*, by C–H scission", "doubts": ["Some of these results are doubtful; see the notes after them."], "sort": "scission of one of its C–H bonds", "lengths_at_its_top_Å": {"C–H, parting": 2.1}, "bader_charge_of_the_gas's_atoms_at_its_end_e": -0.26, "barrier_eV": {"r²SCAN+rVV10": 0.96, "rev-vdW-DF2": 0.87, "optB88-vdW": 0.94, "spread": "0.09 eV (9%)"}, "top_eV": {"r²SCAN+rVV10": 0.03, "rev-vdW-DF2": 0.21, "optB88-vdW": 0.13, "spread": "0.18 eV"}, "reaction_energy_eV": {"r²SCAN+rVV10": -0.37, "rev-vdW-DF2": -0.09, "optB88-vdW": -0.17, "spread": "0.28 eV (76%)"}, "vibrations": "calculated", "log10_prefactor_per_second_at_250_C": 13.2, "notes_on_the_results": {"doubts": ["By r²SCAN+rVV10 at 250 °C its H could return within a second, so its rate holds only if that H is carried off."]}}, "log10_rate_of_the_fastest_reaction_per_site_per_second": {"r²SCAN+rVV10": [0.8, 0.7, 0.7], "rev-vdW-DF2": [-1.3, -1.0, -0.8], "optB88-vdW": [-0.3, -0.2, -0.1], "spread": [2.1, 1.7, 1.5]}, "other_reactions": [{"equation": "SiMe₃(NMe₂) → SiMe₃* + NMe₂*", "r²SCAN+rVV10": {"top_eV": 0.87, "reaction_energy_eV": -0.45}}]}, "SiO₂": {"cell": "1.45 nm², 101 atoms before the gas, 1×1 k-points and 540 eV", "whole_molecule": {"held_by": "1 hydrogen bond between its N and the face's H", "shortest_distances_Å": {"its N to the face's H": 1.61}, "its_most_stretched_bond": "Si–N, by 3%", "bader_charge_of_the_bound_molecule_e": 0.12, "binding_energy_eV": {"r²SCAN+rVV10": -1.08, "rev-vdW-DF2": -1.06, "optB88-vdW": -1.3, "HSE06-D3(BJ)": -1.18, "ωB97M-V": -1.06, "spread": "0.24 eV (22%)"}, "vibrations": "calculated", "desorption": {"log10_prefactor_per_second_at_250_C": 18.4, "log10_rate_constant_per_second": {"r²SCAN+rVV10": [6.5, 8.8, 10.3], "rev-vdW-DF2": [6.8, 9.0, 10.5], "optB88-vdW": [4.0, 6.7, 8.6], "HSE06-D3(BJ)": [5.4, 7.9, 9.6], "ωB97M-V": [6.9, 9.1, 10.6], "spread": [2.9, 2.4, 2.0]}}}, "fastest_reaction_by_r²SCAN+rVV10_at_250_C": {"equation": "O–H* + SiMe₃(NMe₂) → O–SiMe₃* + HNMe₂", "doubts": ["Some of these results are doubtful; see the notes after them."], "sort": "exchange of its NMe₂ with the face's O–H", "lengths_at_its_top_Å": {"O–H, parting": 2.16, "H–N, forming": 1.02, "Si–O, forming": 1.93}, "barrier_eV": {"r²SCAN+rVV10": 0.45, "rev-vdW-DF2": 0.48, "optB88-vdW": 0.43, "HSE06-D3(BJ)": 0.54, "ωB97M-V": 0.38, "spread": "0.16 eV (36%)"}, "top_eV": {"r²SCAN+rVV10": -0.64, "rev-vdW-DF2": -0.59, "optB88-vdW": -0.87, "HSE06-D3(BJ)": -0.64, "ωB97M-V": -0.68, "spread": "0.28 eV (44%)"}, "reaction_energy_with_the_by_product_in_the_gas_eV": {"r²SCAN+rVV10": -0.99, "rev-vdW-DF2": -0.92, "optB88-vdW": -1.02, "HSE06-D3(BJ)": -1.01, "ωB97M-V": -1.0, "spread": "0.10 eV (10%)"}, "desorption_barrier_of_the_by_product_eV": {"r²SCAN+rVV10": 0.51, "rev-vdW-DF2": 0.47, "optB88-vdW": 0.66, "HSE06-D3(BJ)": 0.54, "ωB97M-V": 0.54, "spread": "0.19 eV (37%)"}, "vibrations": "calculated", "log10_prefactor_per_second_at_250_C": 12.1, "notes_on_the_results": {"doubts": ["An approximate top stands in for its transition state, so its rate is rough.", "Its top is a saddle that a separate search of ours found, and wasn't converged again here."]}}, "log10_rate_of_the_fastest_reaction_per_site_per_second": {"r²SCAN+rVV10": [4.4, 3.3, 2.6], "rev-vdW-DF2": [3.8, 2.8, 2.2], "optB88-vdW": [5.2, 5.1, 4.4], "HSE06-D3(BJ)": [4.1, 3.3, 2.6], "ωB97M-V": [4.8, 3.7, 2.9], "spread": [1.4, 2.3, 2.2]}}}, "inhibitor_layers": {"Cu(111)": {"form": "a layer of SiC₅H₁₄N from SiMe₃(NMe₂), held by C–Cu bonds (SiMe₃(NMe₂) → SiC₅H₁₄N* + ½ H₂)", "height_Å": 6.2, "bonds_to_the_face": {"C–Cu": {"for_each_molecule": 1.5, "mean_Å": 2.17}, "N–Cu": {"for_each_molecule": 0.2, "mean_Å": 2.19}}, "share_of_the_face_hidden_from_above": 0.98, "widest_opening_from_above_Å": 0.5, "widest_opening_with_one_missing_Å": 5.2, "energy_of_adding_the_first_eV": {"r²SCAN+rVV10": -0.1, "rev-vdW-DF2": 0.21, "optB88-vdW": 0.15, "spread": "0.31 eV (310%)"}, "notes_on_the_results": {"doubts": ["By r²SCAN+rVV10 this form wouldn't be taken up in 100 s at 100 Pa and then stay for a second, between 100 and 300 °C, so the layer may not form.", "At 200 °C, with the inhibitor at 100 Pa and what it gives off at 0.1 Pa, this layer's free energy is about 2.2 eV a cell above that of the clean face, by r²SCAN+rVV10 and a lone molecule's thermal terms. So it would fill only with more of the inhibitor, or less of that gas."]}}, "SiO₂": {"form": "a layer of SiC₃H₉ from SiMe₃(NMe₂), held by Si–O bonds, in place of some of the face's H (SiMe₃(NMe₂) + H* → SiC₃H₉* + C₂H₇N)", "molecules_in_the_cell": 4, "molecules_per_nm2": 2.8, "height_Å": 3.1, "bonds_to_the_face": {"Si–O": {"for_each_molecule": 1.0, "mean_Å": 1.67}}, "share_of_the_face_hidden_from_above": 0.79, "widest_opening_from_above_Å": 3.2, "widest_opening_with_one_missing_Å": 5.1, "face's_protons_left_in_the_cell": {"O–H": 2}, "energy_of_adding_the_first_eV": {"r²SCAN+rVV10": -1.06, "rev-vdW-DF2": -0.97, "optB88-vdW": -1.11, "HSE06-D3(BJ)": -1.12, "ωB97M-V": -1.06, "spread": "0.15 eV (14%)"}, "loss_by_heat": {"equation": "C₃H₉OSi* + H* → C₃H₁₀OSi", "doubts": ["Some of these results are doubtful; see the notes after them."], "top_eV": {"r²SCAN+rVV10": 1.49, "rev-vdW-DF2": 1.39, "optB88-vdW": 1.46, "HSE06-D3(BJ)": 1.59, "ωB97M-V": 1.52, "spread": "0.20 eV (13%)"}, "reaction_energy_with_the_by_product_in_the_gas_eV": {"r²SCAN+rVV10": 2.16, "rev-vdW-DF2": 1.95, "optB88-vdW": 2.21, "HSE06-D3(BJ)": 2.31, "ωB97M-V": 2.17, "spread": "0.36 eV (17%)"}, "vibrations": "calculated and estimated", "log10_rate_per_molecule_per_second": {"r²SCAN+rVV10": [-5.6, -1.4, 1.1], "rev-vdW-DF2": [-3.7, -0.4, 1.9], "optB88-vdW": [-6.0, -1.5, 1.2], "HSE06-D3(BJ)": [-7.2, -2.5, 0.2], "ωB97M-V": [-5.7, -1.7, 0.8], "spread": [3.5, 2.1, 1.7]}, "notes_on_the_results": {"doubts": ["Its top has no imaginary vibration among the atoms that were moved, so it's very flat, or needs more of the face to move.", "A path with a saddle 0.28 eV lower was passed over, for its poorer product or its other stages.", "The step C₃H₉OSi* + H* → C₃H₁₀OSi uses up a cell's 2 remaining acidic H, so by itself it can take at most 2 of its 4 molecules, and only thins the layer.", "The layer is crowded, in that its weakest molecule gains 0.4 eV less than a lone one in r²SCAN+rVV10. Any one molecule's loss can relieve that, so a fast loss may only thin the layer."]}}, "loss_by_H₂O": {"equation": "C₃H₉Si* + H₂O → C₃H₁₀OSi + H*", "doubts": ["Some of these results are doubtful; see the notes after them."], "top_eV": {"rev-vdW-DF2": 1.15, "HSE06-D3(BJ)": 1.27, "ωB97M-V": 1.22}, "reaction_energy_with_the_by_product_in_the_gas_eV": {"rev-vdW-DF2": 0.29, "optB88-vdW": 0.51, "HSE06-D3(BJ)": 0.46, "ωB97M-V": 0.45}, "vibrations": "calculated", "log10_rate_per_molecule_per_second": {"rev-vdW-DF2": [-12.5, -9.8], "HSE06-D3(BJ)": [-14.0, -11.0, -9.0], "ωB97M-V": [-13.4, -10.5, -8.6]}, "notes_on_the_results": {"doubts": ["The layer is crowded, in that its weakest molecule gains 0.4 eV less than a lone one in r²SCAN+rVV10. Any one molecule's loss can relieve that, so a fast loss may only thin the layer."]}}}}, "precursor_on_a_full_layer": {"Cu(111)": "It wasn't calculated, since this layer isn't shown to stay at any of these temperatures, by any of the methods.", "SiO₂": {"note": "These take the layer as given, though r²SCAN+rVV10 doesn't show it to stay at 350 °C.", "cell": "1.45 nm², with 149 atoms in the slab and its layer, 1×1 k-points and a cutoff of 540 eV", "whole_molecule": {"held_by": "bonding of its Al to an inhibitor's C", "shortest_distances_Å": {"its Al to an inhibitor's C": 2.24}, "height_of_its_Al_above_the_undisturbed_layer's_highest_heavy_atom_Å": 0.0, "bader_charge_of_the_bound_molecule_e": -0.02, "binding_energy_eV": {"r²SCAN+rVV10": -0.84, "rev-vdW-DF2": -0.71, "optB88-vdW": -0.89, "HSE06-D3(BJ)": -0.96, "ωB97M-V": -0.87, "spread": "0.25 eV (30%)"}, "vibrations": "estimated", "desorption": {"log10_prefactor_per_second_at_250_C": 17.5, "log10_rate_constant_per_second": {"r²SCAN+rVV10": [7.8, 9.7, 10.9], "rev-vdW-DF2": [9.4, 11.0, 12.0], "optB88-vdW": [7.3, 9.3, 10.6], "HSE06-D3(BJ)": [6.5, 8.6, 10.0], "ωB97M-V": [7.5, 9.5, 10.7], "spread": [2.9, 2.4, 2.0]}}}, "fastest_reaction_by_r²SCAN+rVV10_at_250_C": {"equation": "O–[C₃H₉Si]* + AlCl₃ → O–AlCl₂* + [C₃H₉Si]Cl, where the inhibitor's group is in square brackets", "sort": "an attack across the Si–O bond that anchors the inhibitor", "lengths_at_its_top_Å": {"Si–O, parting": 2.44, "Si–Cl, forming": 2.7, "Al–O, forming": 1.79}, "barrier_eV": {"r²SCAN+rVV10": 1.08, "rev-vdW-DF2": 1.12, "optB88-vdW": 1.07, "HSE06-D3(BJ)": 1.24, "ωB97M-V": 0.98, "spread": "0.26 eV (24%)"}, "top_eV": {"r²SCAN+rVV10": 0.24, "rev-vdW-DF2": 0.42, "optB88-vdW": 0.18, "HSE06-D3(BJ)": 0.28, "ωB97M-V": 0.12, "spread": "0.30 eV (125%)"}, "reaction_energy_with_the_by_product_in_the_gas_eV": {"r²SCAN+rVV10": -0.12, "rev-vdW-DF2": 0.06, "optB88-vdW": 0.14, "HSE06-D3(BJ)": -0.03, "ωB97M-V": -0.12, "spread": "0.26 eV (217%)"}, "desorption_barrier_of_the_by_product_eV": {"r²SCAN+rVV10": 0.34, "rev-vdW-DF2": 0.31, "optB88-vdW": 0.6, "HSE06-D3(BJ)": 0.45, "ωB97M-V": 0.39, "spread": "0.29 eV (85%)"}, "vibrations": "calculated and estimated", "log10_prefactor_per_second_at_250_C": 12.7}, "log10_rate_of_the_fastest_reaction_per_site_per_second": {"r²SCAN+rVV10": [-4.7, -3.9, -3.4], "rev-vdW-DF2": [-6.8, -5.6, -4.9], "optB88-vdW": [-4.0, -3.4, -2.9], "HSE06-D3(BJ)": [-5.2, -4.3, -3.7], "ωB97M-V": [-3.3, -2.8, -2.5], "spread": [3.5, 2.8, 2.4]}, "other_reactions": [{"equation": "O–H* + AlCl₃ → O–AlCl₂* + HCl", "r²SCAN+rVV10": {"top_eV": 0.43, "reaction_energy_with_the_by_product_in_the_gas_eV": -0.47}, "notes_on_the_results": {"doubts": ["In DFT its products didn't keep the equation's bonds while they lay together on the surface, so only their energy apart is given."]}}]}}, "precursor_on_a_layer_with_one_molecule_missing": {"Cu(111)": "It wasn't calculated, since this layer isn't shown to stay at any of these temperatures, by any of the methods.", "SiO₂": {"note": "These take the layer as given, though r²SCAN+rVV10 doesn't show it to stay at 350 °C.", "cell": "1.45 nm², with 137 atoms in the slab and its layer, 1×1 k-points and a cutoff of 540 eV", "whole_molecule": {"held_by": "bonding of its Al to the face's O", "shortest_distances_Å": {"its Al to the face's O": 1.88}, "height_of_its_Al_above_the_undisturbed_layer's_highest_heavy_atom_Å": -0.4, "bader_charge_of_the_bound_molecule_e": 0.0, "binding_energy_eV": {"r²SCAN+rVV10": -1.5, "rev-vdW-DF2": -1.29, "optB88-vdW": -1.48, "HSE06-D3(BJ)": -1.53, "ωB97M-V": -1.5, "spread": "0.24 eV (16%)"}, "vibrations": "estimated", "desorption": {"log10_prefactor_per_second_at_250_C": 18.1, "log10_rate_constant_per_second": {"r²SCAN+rVV10": [0.0, 3.5, 5.8], "rev-vdW-DF2": [2.4, 5.5, 7.5], "optB88-vdW": [0.2, 3.6, 5.9], "HSE06-D3(BJ)": [-0.4, 3.1, 5.5], "ωB97M-V": [0.0, 3.5, 5.8], "spread": [2.8, 2.4, 2.0]}}}, "fastest_reaction_by_r²SCAN+rVV10_at_250_C": {"equation": "O–H* + AlCl₃ → O–AlCl₂* + HCl", "sort": "exchange of its Cl with the face's O–H", "lengths_at_its_top_Å": {"O–H, parting": 1.19, "H–Cl, forming": 1.56, "Al–O, forming": 1.84}, "barrier_eV": {"r²SCAN+rVV10": 0.63, "rev-vdW-DF2": 0.66, "optB88-vdW": 0.65, "HSE06-D3(BJ)": 0.72, "ωB97M-V": 0.7, "spread": "0.09 eV (14%)"}, "top_eV": {"r²SCAN+rVV10": -0.87, "rev-vdW-DF2": -0.63, "optB88-vdW": -0.83, "HSE06-D3(BJ)": -0.81, "ωB97M-V": -0.8, "spread": "0.24 eV (28%)"}, "reaction_energy_with_the_by_product_in_the_gas_eV": {"r²SCAN+rVV10": -0.97, "rev-vdW-DF2": -0.78, "optB88-vdW": -0.95, "HSE06-D3(BJ)": -0.95, "ωB97M-V": -1.02, "spread": "0.24 eV (25%)"}, "desorption_barrier_of_the_by_product_eV": {"r²SCAN+rVV10": 0.38, "rev-vdW-DF2": 0.36, "optB88-vdW": 0.44, "HSE06-D3(BJ)": 0.39, "ωB97M-V": 0.34, "spread": "0.10 eV (26%)"}, "vibrations": "calculated and from the clean face and estimated", "log10_prefactor_per_second_at_250_C": 13.1}, "log10_rate_of_the_fastest_reaction_per_site_per_second": {"r²SCAN+rVV10": [4.3, 4.3, 4.3], "rev-vdW-DF2": [4.3, 4.3, 4.1], "optB88-vdW": [4.3, 4.3, 4.3], "HSE06-D3(BJ)": [4.1, 4.3, 4.3], "ωB97M-V": [4.2, 4.3, 4.3], "spread": [0.2, 0.0, 0.2]}, "other_reactions": [{"equation": "O–[C₃H₉Si]* + AlCl₃ → O–AlCl₂* + [C₃H₉Si]Cl, where the inhibitor's group is in square brackets", "r²SCAN+rVV10": {"top_eV": 0.05, "reaction_energy_with_the_by_product_in_the_gas_eV": -0.64}}]}}, "comparison": {"about": "These are calculated steps on ideal slabs, and no forecast of whether or where a film grows, even where the methods agree. A rule that we built on such steps called 22 of 50 published cases of selective deposition rightly (44%), where always saying “no selectivity” gets 25. What follows comes from the same states as the rates above. The precursor's uptake is how often an empty site gains it for at least a second. Where the bound molecule stays that long, every collision is assumed to count, less any that a calculated saddle before that state turns back. Otherwise it's the collisions times the chance of its likeliest reaction that leaves its central atom there. It has a range where a product can fall back or carry that atom off, or where the whole molecule, if it ignored its neighbours, would fill most sites but leaves within a second, as the further step that uses that state up takes a second or no time. Where r²SCAN+rVV10 has a by-product leave within that second, its calculated exit is the further step, and gives no range. By our own criterion the inhibitor stays where a lone molecule takes the layer's form within 100 s at 100 Pa, and then can't return to the gas within a second. A form that loses an H to a metal, or an acidic one to a bare metallic nitride's N or a metal's adsorbed O (whose hop to the metal is assumed), stays instead unless it's over 0.2 eV uphill in free energy, with that H adsorbed or gone as H₂ at 0.1 Pa, and always where we lack the H's energy. The layer is then taken to be complete, unless heat removes one of its molecules, or takes one over the top of a scission on a metal (other than a β hydrogen's), within a second, which may only thin it, and the precursor then has no rate. Nor has it where a form that wouldn't last crosses such a top, or loses one of two fragments other than H, sooner than it returns to the gas. Otherwise, where no form stays the surface is taken to be clean, though a few molecules may still break there, and where only another form does, whose layer wasn't calculated, the precursor has no rate. A layer is full by our own cut-off on what a further molecule gains, and a missing molecule's site is as it was before the inhibitor came. Further bonds, cross-links and reactions of a molecule's leftover ligands are left out, and only a few sorts of loss were searched. A form that has given off a by-product is assumed not to return, though on a hydroxylated oxide it might, by taking a neighbouring OH's proton.", "the_inhibitor's_fate": {"Cu(111)": {"r²SCAN+rVV10": ["doesn't stay", "doesn't stay", "doesn't stay"], "rev-vdW-DF2": ["doesn't stay", "doesn't stay", "doesn't stay"], "optB88-vdW": ["doesn't stay", "doesn't stay", "doesn't stay"]}, "SiO₂": {"r²SCAN+rVV10": ["stays", "stays", "is thinned by heat"], "rev-vdW-DF2": ["stays", "stays", "is thinned by heat"], "optB88-vdW": ["stays", "stays", "is thinned by heat"], "HSE06-D3(BJ)": ["stays", "stays", "is thinned by heat"], "ωB97M-V": ["stays", "stays", "is thinned by heat"]}}, "log10_of_the_precursor's_uptake_on_Cu(111)_over_that_on_SiO₂": {"without the inhibitor": {"r²SCAN+rVV10": [0.0, "-1.7 to 0.0", "-3.9 to 0.0"], "rev-vdW-DF2": ["-3.7 to 0.0", "-6.0 to 0.0", "-7.6 to 0.0"], "optB88-vdW": ["-3.8 to 0.0", "-6.1 to 0.0", "-7.6 to 0.0"], "spread": [3.8, 4.4, 3.7]}}, "at_250_C": {"the inhibitor": "By r²SCAN+rVV10, on Cu(111) the inhibitor doesn't stay, and on SiO₂ it stays. On SiO₂ the inhibitor's own barrier is rough, as its top is no saddle. On SiO₂ heat removes a better-held molecule of the layer in very roughly 10^1 s (C₃H₉OSi* + H* → C₃H₁₀OSi, +2.2 eV), but that uses up the acidic H, and so only thins it. What that leaves can differ from the calculated gap. On SiO₂ one more molecule would still lower the free energy, by about 0.5 eV. On SiO₂ our full layer is denser than most measured trimethylsilyl layers on silica, so a real one may block far less.", "without the inhibitor": "By r²SCAN+rVV10, on Cu(111) the precursor is taken up by reacting (AlCl₃ → AlCl₂* + Cl*), at about 10^3 s⁻¹, or at about 10^4 s⁻¹ if the whole molecule, which fills most sites but leaves within a second, is used up at once. On Cu(111) that uptake is an empty site's, but most sites hold the whole molecule, and so react at about 10^0 s⁻¹. On SiO₂ the precursor binds by 1.9 eV and stays, and is assumed to be taken up at every collision, which is an upper limit, as any barrier on its way in is left out. Its calculated uptake is left undecided between the two by all 3 methods. It's over 1 s⁻¹ on both by r²SCAN+rVV10."}}, "run_times": {"about": "Measured hours of all the calculations that this pair draws on, most of which other records share. A card is a GPU.", "programs": ["dft", "dft", "PET-MAD-S 1.6.0", "simple-dftd3 1.7"], "r²SCAN+rVV10": {"core_hours": 689.03}, "rev-vdW-DF2": {"core_hours": 55.0}, "optB88-vdW": {"core_hours": 57.74}, "HSE06-D3(BJ)": {"core_hours": 39.8, "card_hours": 0.13}, "ωB97M-V": {"core_hours": 142.84, "card_hours": 0.23}, "searches, and other runs": {"core_hours": 303.07, "card_hours": 0.16}}}